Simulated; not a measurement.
{"formula": "Na3DyCl6", "space_group": "P2_1/c", "property": "electronic permittivity and Born charges", "method": {"name": "HSE06 perturbation theory, with the ions held, on the structure from r²SCAN+rVV10", "program": "our DFT code", "known_error": "In our tests of HSE06 on 19 crystals without moments, the electronic permittivity was typically 2% from the measured one, and at worst 35% too low, but no tested crystal had 4f in the core."}, "notes": ["The indices and the reflectance, at normal incidence, hold well below the gap and above the vibrations, and the polarisability is by Clausius and Mossotti's relation. A single permittivity is a mean over directions, and the single index and the reflectance follow from the mean electronic permittivity. The principal indices are listed lowest first, and the birefringence is their spread.", "Tensors have x along a and y in the plane of a and b, and a Born tensor is that of the atom at its site's listed position, with a row for each direction of the field. An element's sites are numbered in the structure's order.", "The structure's stability wasn't tested in HSE06.", "The remaining notes are on the crystal's structure and ground state.", "Dy is calculated as trivalent, with its 4f electrons held in the core, so their moment and levels are left out. Its PAW file is pslibrary's, regenerated with an added f projector that was set by agreement with VASP.", "The gap in r²SCAN+rVV10 is usually too narrow, but the 4f levels that are left out, above all Pr's and Tb's, can really lie inside a wide gap, and make the real one narrower still."], "caution": "Some of these results are doubtful; see the notes after them.", "values": {"electronic_permittivity": 2.65, "refractive_index": 1.63, "principal_refractive_indices": [1.626, 1.627, 1.634], "birefringence": 0.008, "reflectance_below_the_gap": 0.057, "electronic_polarisability_Å3_per_formula_unit": 20.6, "electronic_permittivity_tensor": [[2.65, 0, 0.01], [0, 2.65, 0], [0.01, 0, 2.66]], "born_charges_e": [{"site": "Na1", "mean": 1.18, "tensor": [[1.15, 0.08, -0.1], [-0.08, 1.22, 0.02], [0.1, 0.06, 1.17]]}, {"site": "Na2", "mean": 1.17, "tensor": [[1.16, 0.01, 0.05], [0.04, 1.2, 0.02], [-0.01, 0.09, 1.16]]}, {"site": "Dy", "mean": 3.47, "tensor": [[3.5, 0.09, 0.1], [0, 3.46, -0.06], [0.04, 0.04, 3.45]]}, {"site": "Cl1", "mean": -1.16, "tensor": [[-1.44, 0.37, -0.15], [0.39, -1.14, 0.11], [-0.15, 0.07, -0.9]]}, {"site": "Cl2", "mean": -1.18, "tensor": [[-1.06, -0.37, -0.16], [-0.37, -1.57, -0.29], [-0.16, -0.29, -0.93]]}, {"site": "Cl3", "mean": -1.15, "tensor": [[-0.99, 0.03, 0.25], [0.06, -0.84, 0.17], [0.26, 0.14, -1.63]]}]}, "structure": {"cell": {"a": 6.7, "b": 7.226, "c": 11.932, "beta": 122.89}, "sites": [["Na", "2a", 0, 0, 0], ["Na", "4e", 0.2077, 0.0882, 0.7418], ["Dy", "2d", 0.5, 0, 0.5], ["Cl", "4e", 0.1114, 0.1802, 0.4313], ["Cl", "4e", 0.2518, 0.6917, 0.4205], ["Cl", "4e", 0.4052, 0.0625, 0.2576]], "relaxed_in": "r²SCAN+rVV10", "starting_structure": "a measured one from the Crystallography Open Database"}, "ground_state": {"method": "r²SCAN+rVV10", "program": "our DFT code", "energy_above_hull_meV_per_atom": 7, "magnetic_order_without_4f_moments": "none"}, "notes_on_the_results": {"notes": ["The field's k-mesh was a little too coarse. So HSE06's response is corrected by two thirds of the change that r²SCAN shows from that mesh to a converged one, since HSE06's electronic permittivity changed by about that share in our tests. Uncorrected, the mean electronic permittivity is 2.64."]}, "run_times": {"this_property": ["Our DFT code, HSE06 single point (20 atoms, 6 k-points): 72 s on 16 vCPUs (AMD EPYC).", "Our DFT code, HSE06 DFPT permittivity and Born charges with their ground state (20 atoms, 6 k-points): 12 min on 16 vCPUs (AMD EPYC).", "Our DFT code, r²SCAN DFPT permittivity and Born charges with their ground state, 2 runs (20 atoms): 41 s (6 k-points) and 3.2 min (24 k-points, 96-point k-mesh for the field's response in a reduced basis) on 16 vCPUs (AMD EPYC).", "Together these used 4.5 vCPU-hours."]}}